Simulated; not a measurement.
{"formula": "Sr2CaAlO", "space_group": "P4/mmm", "property": "magnetic moments under pressure", "method": {"name": "r²SCAN+rVV10, from cells of slightly less and more volume with the shape and atoms relaxed, at 0 K", "program": "dft", "known_error": "In our tests of r²SCAN on three strongly magnetic metals, the net moment's fall with pressure was within 12% of the measured one in two of them, but three times too small in YFe₂, and in 29 crystals whose d ln m/d ln V was 1 or more, another meta-GGA found no magnetic order in half, and typically differed by a factor of two in the rest."}, "caution": "The crystal's structure or ground state is in some doubt; see the notes after the results.", "values": {"log_moment_slope_with_log_volume": -0.1, "hydrostatic_bulk_modulus_GPa": 45.7}, "structure": {"cell": {"a": 5.246, "c": 4.662}, "sites": [["Sr", "2e", 0, 0.5, 0.5], ["Ca", "1a", 0, 0, 0], ["Al", "1c", 0.5, 0.5, 0], ["O", "1b", 0, 0, 0.5]], "relaxed_in": "r²SCAN+rVV10", "starting_structure": "a calculated one from the Alexandria database"}, "ground_state": {"method": "r²SCAN+rVV10", "program": "dft", "energy_above_hull_meV_per_atom": 74, "magnetic_order": "antiferromagnetic"}, "notes_on_the_results": {"notes": ["With 2% less and more volume (steps of 0.02 in ln V), and the shape and atoms relaxed, in the same magnetic order, the pressure changes by +0.95 and −0.87 GPa, which is a bulk modulus of 45.7 GPa. Each 1% of volume changes a by 0.41% and c by 0.19%.", "The integral of the spin density's size, which is 0.10 μB per atom, changes by +0.27% when squeezed and by −0.14% when stretched, so d ln m/d ln V is −0.10.", "The remaining notes are on the crystal's structure and ground state.", "Only some starts reach its moments, and DFT often gives such a metal moments that the real one lacks, so this one's may not be real."]}, "run_times": {"this_property": ["r²SCAN+rVV10 relaxation in a fixed cell, 5 runs (10 atoms, 384 k-points, spin-polarised, 1 step): 11 to 29 s each on 16 vCPUs (Intel Xeon), summing to 94 s."]}}